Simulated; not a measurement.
{"property": "capture of carriers at a defect's level", "host": "wurtzite ZnO", "formula": "ZnO", "space_group": "P6_3mc", "defect": "Li on a site of Zn next to a vacancy of O", "symbol": "Li_Zn–v_O", "level": "(0/-1)", "series": ["Capture at the levels of Li_Zn–v_O in wurtzite ZnO", "Capture at the (0/-1) level of Li_Zn in wurtzite ZnO, alone and with a neighbouring defect", "Capture at the (0/-1) level of v_O in wurtzite ZnO, alone and with a neighbouring defect"], "method": "Every value is calculated by DFT, and not measured, in our plane-wave PAW DFT code. Each is under its method's name: the screened hybrid HSE06; DD-r²SCAN, which is r²SCAN with a share of 1/ε∞ = 0.229 of unscreened exact exchange; the middle-range hybrid HISS; or plain r²SCAN, whose gap is too narrow. The cell has 140 sites, on r²SCAN's lattice, with one mean-value k-point and smooth cutoffs centred on 510 eV (HSE06 and HISS) and 540 eV (DD-r²SCAN and r²SCAN). Each charge's start came from a search of many sites, shapes and spins in r²SCAN and HSE06, on an earlier build. HSE06 relaxed those starts. To find two states that a downhill path joins, one charge's structure is then given the other charge and relaxed. Each method relaxed both states at those spins, and followed each along the line through the minima, with closed shells kept unpolarised. Lower electronic states were searched for at both minima's structures, and not at the other points. The points take a looser SCF tolerance than the default, which moved a test's energy by under 0.2 meV. Where the carrier leaves its orbital on the defect, the difference of the two curves is extended as a straight line. Levels have Kumagai and Oba's correction (Phys. Rev. B 89, 195205), and count from that method's own band edges. The ions beyond the cell are added, as a second vibration that a point charge displaces, to the relaxation energies, Huang–Rhys factors, light, barriers and cross-sections. Cross-sections follow Alkauskas, Yan and Van de Walle (Phys. Rev. B 90, 075202), on each method's anharmonic curves. All take HSE06's electron–phonon coupling with the bands within 26 meV of the edge, uncorrected for the cell's charge, and a point charge's Sommerfeld factor at HSE06's harmonic mean mass. That analysis is by our own code. There is no spin–orbit coupling, dispersion term, vibrational entropy or narrowing of the gap by vibrations.", "lab_check": {"result": "This kind missed most of the marks that were set before it was compared with measurements. Only its levels passed. The figures are HSE06's, mostly for Si, Ge and GaN, and no gate oxide or silicon nitride was checked.", "levels": "Passed in HSE06 and DD-r²SCAN, and missed in the other two. 55 of 57 were found, and missed by 0.13 eV on average (10% of the gap), and by up to 0.67. DD-r²SCAN's missed by 0.13, HISS's by 0.18 and r²SCAN's by 0.28. Differences within a host missed by 0.14 eV, which is 90% of their mean size, though those over 0.2 eV had the right sign in 93% of pairs. The only three in oxides (Ga₂O₃ and ZnO) were all about 0.4 eV too shallow (34 to 71% of their depth). HSE06's gaps of GaN and AlN are 8% too narrow, and the other hybrids' 5 to 16% too wide. Oxides' gaps may be further off.", "relaxation_energies": "Missed. 20 were too large by 0.17 eV on average (53% of the measured mean), as an offset and not a factor, and the other hybrids' were larger still. In GaN about 0.07 eV of that comes from how the measured ones are defined. Changes within a host were good to 28%, and those over 0.1 eV had the right sign in 96% of pairs. Ten phonon energies were 37% too low, largely as they leave out the ions beyond the cell.", "light": "Missed. All 16 energies were too low, by 0.45 eV on average (17%; DD-r²SCAN's missed by 12% and HISS's by 11%) and by up to 1.3 in ZnO, though changes over 0.2 eV within a host all had the right sign. Ten widths in GaN were within 11% on average, but their order was unreliable.", "cross_sections": "Missed badly. 30 of 44 got a value. The 16 that release under three times their relaxation energy were off by a median factor of 10, and by up to 10⁵. The other 14 were off by a median factor of about 6,000, and by up to 10¹⁰ or more, nearly all too low, as were all 7 at attractive centres.", "barriers": "Missed. The cross-sections' own had a value for only 11, which missed by 0.02 eV on average, or as much as their size. Of the 16 classical barriers on the curves, 8 were under 0.1 eV, and the rest were 0.12 to 2.3 eV. So a high barrier or a small cross-section here doesn't show that the real capture is slow."}, "known_error": "A random sample, of 69 levels of 25 defects, was repeated in HSE06 in a cell about twice as large, at one k-point. In gaps over 2 eV the levels moved by 0.3% of the gap on average, the relaxation energies by 1.5% of their mean and the barriers by 5% of theirs. In narrower gaps those were 1.3%, 7% and 27%, the last mostly in a few cases. Cross-sections typically moved under twofold, but at worst by over 10⁵ (in Ge). By the later, fuller set of those repeats, about one in nine distances between the minima, and one in seven Huang–Rhys factors, moved by 10% or more. Searching 26 crossings in all coordinates changed their barriers by about 20% of their mean, and lowered 5 by over 0.1 eV. In a small cell, VASP's HSE06 repeated 172 sums of the two relaxation energies to 0.3% of their mean in the wider gaps, and to 0.5% in the narrower. In one more it ended in another electronic state, and was 55% higher. A barrier that rests on an extended curve is rough. Searching 61 defects again, with three times the random moves, found a lower state at 7 of their 183 stable charges (4%).", "definitions": "Q is the mass-weighted distance along the straight line from the higher charge's minimum (x = 0) to the lower's (x = 1). A charge's relaxation energy is its energy at the other's structure above its own minimum. Its phonon energy is from the cell's curvature along Q about that minimum, and its Huang–Rhys factor counts the phonons in its relaxation. A barrier on the curves is the least classical energy at which the two states meet, with the carrier at its band's edge. Tunnelling or a crossing off the line can make a real activation energy far lower, and a repulsive centre's field adds to it. Marcus's is (released − λ)²/4λ, for the mean relaxation energy λ, where the two are within twofold. A capture is inverted if it releases more than the final charge's relaxation energy. Light's energies are vertical ones, between the level and that band's edge. They're given where they lie in the gap and both charges keep the carrier on the defect, and don't show that it glows. A width is at half height, for a Gaussian. It takes one vibration along the line for all those in the cell, and so is narrower than they would give wherever soft and stiff ones both take part. A cross-section is for direct capture by many phonons alone, into one final structure, and is the coefficient over √(3kT/m), with the density-of-states mass. It leaves out capture through excited or hydrogen-like states, other vibrations, Auger capture and light, so a real one can be far larger. The carrier is taken to be in its band, though many oxides trap holes by themselves. A host's atom between the sites, with an empty site beside it, has sometimes just swung aside by about 1 Å, with its bonds whole. A small v is a vacancy.", "notes_with_values_in_HSE06_unless_they_name_another_method": ["Some of these results are doubtful; see the notes after them."], "band_gap_eV": {"HSE06": 2.54, "DD-r²SCAN": 3.35, "HISS": 3.46, "r²SCAN": 1.26}, "level_above_valence_band_eV": {"HSE06": 2.01, "DD-r²SCAN": 2.55, "HISS": 2.68, "r²SCAN": 1.01}, "distance_between_the_minima_u½Å": {"HSE06": 4.92, "DD-r²SCAN": 5.2, "HISS": 5.18, "r²SCAN": 4.93}, "longest_move_of_an_atom_Å": {"HSE06": 0.36, "DD-r²SCAN": 0.38, "HISS": 0.38, "r²SCAN": 0.35}, "part_of_each_relaxation_energy_from_ions_beyond_the_cell_eV": 0.21, "states": [{"charge": 0, "net_spin_μB": 1, "structure_in_HSE06": "One Li lies 0.34 Å from a 4-fold site of Zn, with 3 O at 1.87 to 1.88 Å. A 4-fold site of O is empty, 2.31 Å from the Li.", "relaxation_energy_eV": {"HSE06": 1.06, "DD-r²SCAN": 1.17, "HISS": 1.27, "r²SCAN": 0.82}, "phonon_energy_meV": {"HSE06": 15, "DD-r²SCAN": 15, "HISS": 16, "r²SCAN": 13}, "Huang_Rhys_factor": {"HSE06": 59.0, "DD-r²SCAN": 66.0, "HISS": 68.0, "r²SCAN": 50.0}}, {"charge": -1, "net_spin_μB": 0, "structure_in_HSE06": "One Li lies on a 4-fold site of Zn, with 3 O at 1.89 to 1.90 Å. A 4-fold site of O is empty, 2.25 Å from the Li.", "relaxation_energy_eV": {"HSE06": 1.01, "DD-r²SCAN": 1.07, "HISS": 1.16, "r²SCAN": 0.9}, "phonon_energy_meV": {"HSE06": 22, "DD-r²SCAN": 21, "HISS": 22, "r²SCAN": 21}, "Huang_Rhys_factor": {"HSE06": 40.0, "DD-r²SCAN": 43.0, "HISS": 46.0, "r²SCAN": 36.0}}], "electron_capture": {"reaction": "Li_Zn–v_O(0) + e⁻ → Li_Zn–v_O(-1)", "centre": "neutral", "energy_released_eV": {"HSE06": 0.53, "DD-r²SCAN": 0.8, "HISS": 0.79, "r²SCAN": 0.25}, "barrier_on_the_curves_eV": {"HSE06": 0.07, "DD-r²SCAN": 0.02, "HISS": 0.04}, "Marcus's_barrier_eV": {"HSE06": 0.06, "DD-r²SCAN": 0.02, "HISS": 0.04, "r²SCAN": 0.11}, "absorbed_light_that_frees_the_carrier_eV": {"HSE06": 1.6, "DD-r²SCAN": 1.96, "HISS": 2.06, "r²SCAN": 1.07}, "doubts_on_the_cross_section": "A value over 1.7e-13 cm² passes what s-wave scattering allows at 300 K, so it only shows that the capture is very fast.", "direct_multiphonon_cross_section_at_300_K_cm²": {"HSE06": 2.1e-14, "DD-r²SCAN": 1.9e-13, "HISS": 8.8e-14, "r²SCAN": 1.2e-15}, "its_range_among_the_hybrids_in_decades": 1.0, "in_HSE06": {"coupling_eV_per_u½Å": 0.13, "coupling_taken_at": "Li_Zn–v_O(-1)", "Sommerfeld_factor_at_300_K": 1.0, "coefficient_at_300_K_cm³_per_s": 5e-07, "cross_section_cm²": {"150 K": 7.7e-15, "450 K": 3e-14}, "its_activation_energy_near_300_K_eV": 0.03}}, "hole_capture": {"reaction": "Li_Zn–v_O(-1) + h⁺ → Li_Zn–v_O(0)", "centre": "attractive", "energy_released_eV": {"HSE06": 2.01, "DD-r²SCAN": 2.55, "HISS": 2.68, "r²SCAN": 1.01}, "barrier_rests_on_an_extended_curve_in": "DD-r²SCAN and r²SCAN", "barrier_on_the_curves_eV": {"r²SCAN": 0.02}, "Marcus's_barrier_eV": {"HSE06": 0.23, "DD-r²SCAN": 0.46, "HISS": 0.44, "r²SCAN": 0.01}, "emitted_light_eV": {"HSE06": 0.95, "DD-r²SCAN": 1.38, "HISS": 1.4, "r²SCAN": 0.19}, "its_width_at_0_K_eV": {"HSE06": 0.4, "DD-r²SCAN": 0.41, "HISS": 0.43}, "doubts_on_the_cross_section": "An attractive centre often captures much faster through its hydrogen-like states.", "direct_multiphonon_cross_section_at_300_K_cm²": {"HSE06": 3.3e-18, "DD-r²SCAN": 4.5e-21, "HISS": 1.2e-20}, "its_range_among_the_hybrids_in_decades": 2.9, "in_HSE06": {"coupling_eV_per_u½Å": 0.013, "coupling_taken_at": "Li_Zn–v_O(-1)", "Sommerfeld_factor_at_300_K": 15.0, "coefficient_at_300_K_cm³_per_s": 2.9e-11, "cross_section_cm²": {"150 K": 6.5e-19, "450 K": 1.2e-17}, "its_activation_energy_near_300_K_eV": 0.08}}, "agreement_between_methods": {"the_level_lies": {"in the gap's upper half": "HSE06, DD-r²SCAN, HISS and r²SCAN"}, "the_lower_barrier_on_the_curves_is": {"the electron's": "HSE06, DD-r²SCAN and HISS", "the hole's": "r²SCAN"}, "the_electron's_capture_is": {"not inverted": "HSE06, DD-r²SCAN, HISS and r²SCAN"}, "the_hole's_capture_is": {"inverted": "HSE06, DD-r²SCAN, HISS and r²SCAN"}, "range_of_λ_among_the_hybrids_as_percent_of_its_mean": 16}, "atoms_in_HSE06": {"orbital_that_takes_the_carrier": "By Löwdin's projections at x = 0.5 and one k-point, which can make like atoms differ, it has 18% on Zn1 (mostly s), 18% on Zn2 (mostly s), 16% on Zn3 (mostly s) and 6% on Li1 (mostly s), and 7% on the half of the atoms that is furthest from the defect.", "bonds_and_near_distances_that_change_most_Å_from_0_to_-1": ["Zn2–Zn3 3.285 → 2.725", "Zn3–Zn1 3.280 → 2.726", "Zn2–Zn1 3.270 → 2.741", "Zn3–Li1 3.564 → 3.264", "Zn2–Li1 3.565 → 3.282", "Zn1–Li1 3.562 → 3.285", "Zn1–O5 1.943 → 2.028", "Zn2–O6 1.942 → 2.027", "Zn3–O4 1.931 → 2.016"], "shortest_distances_between_a_vacancy's_neighbours_Å": ["Zn–Zn 3.28 → 2.73 (3.21 in the perfect crystal)", "Zn–Zn 3.28 → 2.73 (3.21 in the perfect crystal)", "Zn–Zn 3.27 → 2.74 (3.24 in the perfect crystal)", "Zn–Li 3.56 → 3.26 (3.21 in the perfect crystal)", "Zn–Li 3.56 → 3.28 (3.24 in the perfect crystal)", "Zn–Li 3.56 → 3.29 (3.24 in the perfect crystal)"], "columns": "atom | place at x = 0, in Å from the defect's middle | move to x = 1, in Å | moments at x = 0 and 1, in μB | Bader charges likewise", "nearest_atoms": ["Li1 | 0.95 -0.55 0.37 | -0.06 0.04 -0.02 | 0.04 0.00 | 0.89 0.89", "O1 | 2.30 0.53 -0.36 | 0.01 0.00 0.00 | 0.01 0.00 | -1.36 -1.36", "O2 | 0.69 -2.25 -0.36 | 0.00 0.00 0.01 | 0.01 0.00 | -1.36 -1.36", "O3 | 0.68 -0.40 2.23 | 0.01 0.00 0.01 | 0.01 0.00 | -1.36 -1.36", "Zn1 | -2.61 -0.38 0.25 | 0.24 0.17 -0.11 | 0.19 0.00 | 1.06 0.89", "Zn2 | -0.97 2.45 0.26 | -0.03 -0.29 -0.11 | 0.19 0.00 | 1.06 0.89", "Zn3 | -0.96 0.56 -2.43 | -0.04 0.02 0.35 | 0.17 0.00 | 1.09 0.89", "O4 | 0.64 -0.37 -2.95 | -0.06 0.03 0.04 | 0.02 0.00 | -1.30 -1.30", "O5 | -4.19 0.56 -0.38 | 0.01 -0.01 0.01 | 0.03 0.00 | -1.30 -1.31", "O6 | -2.58 3.35 -0.38 | 0.01 0.00 0.01 | 0.03 0.00 | -1.30 -1.31"]}, "curves_in_HSE06": {"columns": "x | Q in u½Å | the cell's energy in eV above its own minimum, of Li_Zn–v_O(0) | of Li_Zn–v_O(-1). Brackets mark a point that the curve leaves out, as one charge's electrons are changing their state there or before it, and a dash one that wasn't obtained.", "points": ["-2.77 | -13.63 | 2.450 | –", "-1.92 | -9.47 | 0.941 | –", "-1.08 | -5.31 | 0.416 | (1.635)", "-0.43 | -2.14 | 0.106 | (1.227)", "0.00 | 0.00 | 0.000 | 0.800", "0.25 | 1.23 | 0.045 | 0.523", "0.50 | 2.46 | 0.192 | 0.266", "0.75 | 3.69 | 0.456 | 0.075", "1.00 | 4.92 | 0.856 | 0.000", "1.35 | 6.65 | 1.678 | 0.199", "1.59 | 7.84 | (2.459) | 0.644", "1.83 | 9.02 | (3.314) | 1.454", "2.05 | 10.11 | – | 2.671"]}, "host_crystal": {"primitive_cell_Å": ["3.2354 0.0000 0.0000", "-1.6177 2.8020 0.0000", "0.0000 0.0000 5.2115"], "supercell_matrix": [[2, 4, -1], [1, -3, -1], [-4, -3, -1]], "nearest_image_Å": 12.4, "means_over_directions_in_r²SCAN": {"optical_permittivity": 4.36, "static_permittivity": 9.08, "mean_longitudinal_optical_phonon_meV": 70}, "masses_of_one_band_and_valley_in_HSE06": {"electron": {"density_of_states": 0.25, "harmonic_mean": 0.25}, "hole": {"density_of_states": 1.7, "harmonic_mean": 0.7}}}, "notes_on_the_results": {"notes_with_values_in_HSE06_unless_they_name_another_method": ["Li_Zn–v_O(0) is never the lowest charge (a negative U), by at least 0.23 eV: +1 and -1 are equal at 2.24 eV from the valence band's edge."]}, "run_times": ["HSE06 relaxation and search for lower electronic states in our DFT code, 3 runs (139 atoms): 20 to 28 s each on one H100.", "HSE06 in our DFT code: both charges' relaxations, the points of both curves, and the searches for lower electronic states (139 atoms): 134 s on one H100.", "HSE06 relaxation of the perfect supercell, and band edges in the primitive cell, in our DFT code (140 atoms): 13 s on one H200.", "HSE06 electron–phonon couplings with the band edges in our DFT code (139 atoms): 95 s on one H100.", "DD-r²SCAN in our DFT code: both charges' relaxations, the points of both curves, and the searches for lower electronic states (139 atoms): 183 s on one H100.", "DD-r²SCAN relaxation of the perfect supercell, and band edges in the primitive cell, in our DFT code (140 atoms): 17 s on one H200.", "HISS in our DFT code: both charges' relaxations, the points of both curves, and the searches for lower electronic states (139 atoms): 216 s on one H100.", "HISS relaxation of the perfect supercell, and band edges in the primitive cell, in our DFT code (140 atoms): 26 s on one H200.", "r²SCAN in our DFT code: both charges' relaxations, the points of both curves, and the searches for lower electronic states (139 atoms): 561 s on 32 vCPUs (Intel Xeon 6975P-C).", "r²SCAN relaxation of the perfect supercell, and band edges in the primitive cell, in our DFT code (140 atoms): 12 s on 32 vCPUs (AMD EPYC)."]}